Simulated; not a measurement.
{"formula": "Cs4Ag3CuF12", "space_group": "Im-3m", "property": "altermagnetism and spin splitting", "method": {"name": "r²SCAN+U (U = 3 eV on Cu)", "program": "dft", "known_error": "Its classing of a given order agreed with a second analysis for all 137 antiferromagnets in our tests, so it is as sure as the calculated order and structure."}, "notes": ["These values belong to the calculated collinear order, which may well not be the real one, and another order would have others.", "In the calculated order, spins are opposed in all of the Cu–Cu pairs at 7.60 Å and in none at 8.77 Å. The real crystal's pattern can be another.", "The remaining notes are on the crystal's structure and ground state.", "r²SCAN+U can choose the wrong magnetic order, or give one to a crystal that really has none."], "caution": "The crystal's structure or ground state is in some doubt; see the notes after the results.", "structure": {"cell": {"a": 8.774}, "sites": [["Cs", "8c", 0.25, 0.25, 0.25], ["Ag", "6b", 0, 0.5, 0.5], ["Cu", "2a", 0, 0, 0], ["F", "12d", 0.25, 0, 0.5], ["F", "12e", 0.2192, 0, 0]], "relaxed_in": "r²SCAN+U (U = 3 eV on Cu)", "starting_structure": "a calculated one from the Alexandria database"}, "values": {"is_altermagnet": false, "largest_spin_moment_within_a_sphere_μB": 1.13}, "ground_state": {"method": "r²SCAN+U", "program": "dft", "energy_above_hull_meV_per_atom": 8, "magnetic_order": "antiferromagnetic"}, "notes_on_the_results": {"notes": ["It isn't an altermagnet, since a translation takes one spin's atoms to the other's, which makes the two spins' bands the same at every k-point. None of the orders that were searched is one.", "The remaining notes are on the crystal's structure and ground state.", "The crystal comes out as a metal with its U, which suits insulators: a U favours moments, and an order of charges or orbitals that would open a gap can be missed."]}}